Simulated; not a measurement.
{"formula": "Cs3MnCl6", "space_group": "I4/mmm", "property": "relaxed structure and formation energy", "method": {"name": "r²SCAN+U+rVV10 (U = 1.7 eV on Mn)", "program": "dft", "known_error": "On oxides and halides with a U in our tests, it missed measured formation enthalpies by 0.03 eV per atom and volumes by 2% on average. Its competing phases and elements may have used any of our builds. Put on one zero, their energies agreed within 0.13 meV per atom in nine of ten, but about one magnetic run in fifty ended in another state."}, "notes": ["A learned potential took the relaxation's first steps, and DFT finished it. No distortion of lower symmetry was looked for, except any that an order of spins or orbitals brings, so the crystal may be unstable against one.", "The hull is built from a list of measured and predicted phases of these elements, in the same method. Most of those were relaxed by a learned potential and then loosely by DFT, which in a few left the potential's cell as it was.", "The energies of the metals with a U, and of O₂, F₂ and Cl₂, each have a shift that is fitted to measured formation enthalpies.", "A label such as Cs1 counts that element's sites, in the structure's order.", "The formation energy is relative to bcc Cs, Mn's fitted energy and Cl₂'s fitted energy.", "Our list of phases has no other structure of this formula, so none was compared.", "Its gap is called direct or indirect in the zone of the magnetic cell, which is twice as large as the crystal's primitive cell and folds its bands.", "In our tests on five chlorides and bromides, the gap in r²SCAN with a U was up to 1.5 eV too narrow.", "r²SCAN+U+rVV10 can choose the wrong magnetic order, or give one to a crystal that really has none."], "caution": "Some of these results are doubtful; see the notes after them.", "values": {"formation_energy_eV_per_atom": -1.873, "energy_above_hull_meV_per_atom": 77, "band_gap_eV": 1.47, "gap_is_direct": false, "least_direct_gap_eV": 1.52, "density_g_per_cm3": 3.18, "volume_Å3_per_atom": 34.79, "magnetic_order": "antiferromagnetic", "kind_of_order_is_decided_in_this_method": true, "net_moment_μB_per_formula_unit": 0.0, "dimensions_of_bonding": 3, "is_polar": false, "nearest_neighbours_Å": {"Mn–Cl": 2.26, "Cs–Cl": 3.39}, "neighbours": {"Cs1": "10 Cl (2 at 3.39 and 8 at 4.03 Å, the nearest two 180° apart)", "Cs2": "8 Cl (4 at 3.43 and 4 at 3.76 Å)", "Mn": "6 Cl (4 at 2.26 and 2 at 2.80 Å) [MnCl₆ octahedron, uneven bonds]", "Cl1": "1 Mn at 2.80 Å and 5 Cs (1 at 3.39 and 4 at 3.76 Å)", "Cl2": "1 Mn at 2.26 Å and 4 Cs (2 at 3.43 and 2 at 4.03 Å)"}, "lowest_mixture_of_other_formulas": [{"formula": "Cs2MnCl6", "space_group": "Fm-3m", "share_of_atoms": 0.45, "formation_energy_eV_per_atom": -1.705, "structure_is_from": "the Materials Project"}, {"formula": "Cs2MnCl4", "space_group": "I4/mmm", "share_of_atoms": 0.35, "formation_energy_eV_per_atom": -2.071, "structure_is_from": "the Materials Project"}, {"formula": "CsCl", "space_group": "Pm-3m", "share_of_atoms": 0.2, "formation_energy_eV_per_atom": -2.285, "structure_is_from": "the Materials Project"}], "energy_above_that_mixture_meV_per_atom": 77}, "structure": {"cell": {"a": 7.498, "c": 12.375}, "sites": [["Cs", "2a", 0, 0, 0], ["Cs", "4d", 0, 0.5, 0.25], ["Mn", "2b", 0, 0, 0.5], ["Cl", "4e", 0, 0, 0.2737], ["Cl", "8j", 0.198, 0.5, 0]], "relaxed_in": "r²SCAN+U+rVV10 (U = 1.7 eV on Mn)", "before_relaxation": {"source": "a calculated one from the Alexandria database", "space_group": "I4/mmm", "cell": {"a": 7.64, "c": 12.618}, "sites": [["Cs", "2a", 0, 0, 0], ["Cs", "4d", 0, 0.5, 0.25], ["Mn", "2b", 0, 0, 0.5], ["Cl", "4e", 0, 0, 0.2703], ["Cl", "8j", 0.2031, 0.5, 0]]}}, "notes_on_the_results": {"notes": ["The relaxed crystal is itself among the listed phases, one from Alexandria.", "Occupations of the d shells' natural orbitals, out of 1 for each spin, with U = 1.7 eV on Mn: Mn, majority 1.00 × 3, 0.99, 0.61 and minority 0.27, 0.12, 0.07, 0.05 × 2.", "The electrons with a U may settle in several states, and this is the lowest that a search found in this cell."]}, "run_times": {"relaxation_and_ground_state": ["The learned potential PET-OMat, first guess at the structure, which DFT may not use (10 atoms): 13 s on 4 vCPUs (Intel Xeon).", "r²SCAN+U+rVV10 single point, 12 runs (spin-polarised): from 4 s (10 atoms, 32 k-points, light settings) to 39 s (20 atoms, 32 k-points, light settings) on 4 vCPUs, summing to 3.4 min.", "r²SCAN+U+rVV10 search for the lowest filling of the orbitals, 2 runs (spin-polarised, light settings): 12 s (10 atoms, 2×2×2 k-mesh) and 25 s (20 atoms, 4 k-points) on 4 vCPUs.", "r²SCAN+U+rVV10 relaxation, 2 runs (10 atoms, spin-polarised, 5 steps): 9 s (3×3×3 k-mesh) and 19 s (75 k-points) on 4 vCPUs.", "r²SCAN+U+rVV10 single point with band energies (20 atoms, 64 k-points, bands at 39 k-points, spin-polarised): 4 s on one H100 GPU.", "r²SCAN+U+rVV10 single point with band energies, 2 runs (20 atoms, 64 k-points, spin-polarised): 40 s (bands at 10 k-points) and 68 s (bands at 51 k-points) on 16 vCPUs (Intel Xeon).", "Together these used 47 vCPU-minutes and 4 s of an H100."]}}